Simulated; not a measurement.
{"formula": "Mg2TaWO6", "space_group": "R3", "property": "a calculation that gave no result", "of": {"calculation": "magnetocrystalline anisotropy", "settings": {"functional": "r2SCAN", "self-consistent": false}}, "method": {"name": "magnetocrystalline anisotropy, for the crystal as relaxed in r²SCAN+U (U = 3 eV on W)", "program": "dft"}, "notes": ["The remaining notes are on the crystal's structure and ground state.", "The gap in r²SCAN+U may be too narrow, but a U on Mo or W can also open a gap in a crystal that is really a metal.", "The magnetic orders were compared without spin–orbit coupling, which is strong on W, and can change which is lowest.", "r²SCAN+U can choose the wrong magnetic order, or give one to a crystal that really has none."], "caution": "The crystal's structure or ground state is in some doubt; see the notes after the results.", "structure": {"cell": {"a": 5.23, "c": 14.097}, "sites": [["Mg", "3a", 0, 0, 0], ["Mg", "3a", 0, 0, 0.4964], ["Ta", "3a", 0, 0, 0.2049], ["W", "3a", 0, 0, 0.7041], ["O", "9b", 0.0282, 0.6885, 0.2732], ["O", "9b", 0.0404, 0.3709, 0.7778]], "relaxed_in": "r²SCAN+U (U = 3 eV on W)", "starting_structure": "a calculated one from the Alexandria database"}, "ground_state": {"method": "r²SCAN+U", "program": "dft", "energy_above_hull_meV_per_atom": 113, "magnetic_order": "antiferromagnetic"}, "notes_on_the_results": {"notes": ["The anisotropy is not settled, since the spins' response to spin–orbit coupling could not be solved in second variation. Self-consistent runs, which don't need that response, weren't made.", "The remaining notes are on the crystal's structure and ground state.", "Learned potentials relaxed some other structures of this formula and put them higher, and DFT didn't calculate them, so one may still be lower.", "The lowest calculated mixture of competing phases rests on the fitted energy of W, with which that metal's compounds are usually off by 0.1 eV for each of its atoms, and seldom by over 0.3. Alloys and other metal-rich compounds of W are left out in r²SCAN+U, and one of them might lower the mixture."]}, "run_times": {"this_calculation": ["r²SCAN single point with force-theorem magnetic anisotropy, stopped by an error (20 atoms, 49 k-points, spin-polarised): 31 s on 16 vCPUs (AMD EPYC).", "r²SCAN single point (20 atoms, 49 k-points, spin-polarised): 35 s on 4 vCPUs (AMD EPYC).", "pymatgen, Ewald sums of magnetic dipoles: 1 s on 4 vCPUs (AMD EPYC).", "Together these used 11 vCPU-minutes."]}}